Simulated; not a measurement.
{"formula": "Tl2O", "space_group": "R-3m", "property": "band gap", "method": {"name": "HSE06, without phonons or spin–orbit coupling, but for the values that name the coupling", "program": "dft", "known_error": "In our tests on 150 semiconductors to which it gave 1 to 4 eV, HSE06 missed the measured gap by 0.3 eV on average, and was up to about 1 eV too narrow in ionic ones."}, "notes": ["HSE06's band edges were sought on its k-mesh, at points where the ground state's bands lie at or near their edges, and where its own levels pointed to a narrower gap. So a place that symmetry doesn't fix is usually taken from those bands, and is only rough.", "The change that spin–orbit coupling makes to the gap is from HSE06 made self-consistent with it.", "In our tests on 16 gaps under 4 eV, HSE06 with the coupling was 0.2 eV narrower than measured on average, and it can be 1 eV narrower in an ionic crystal.", "Coordinates of k are in the reciprocal axes of the conventional cell."], "values": {"band_gap_eV": 1.0, "gap_type": "indirect", "valence_top_at": "near k = (0.07, 0.4, 0.98)", "conduction_bottom_at": "zone-boundary point k = (0.5, 0, 0.5)", "least_direct_gap_eV": 1.25, "least_direct_gap_at": "near k = (0, 0.48, 0.32)", "band_gap_with_spin_orbit_eV": 0.9, "least_direct_gap_with_spin_orbit_eV": 1.14}, "structure": {"cell": {"a": 3.504, "c": 38.273}, "sites": [["Tl", "6c", 0, 0, 0.1225], ["Tl", "6c", 0, 0, 0.2897], ["O", "6c", 0, 0, 0.4165]], "relaxed_in": "r²SCAN+rVV10", "starting_structure": "a calculated one from the Materials Project"}, "ground_state": {"method": "r²SCAN+rVV10", "program": "dft", "energy_above_hull_meV_per_atom": 0, "band_gap_eV": 0.79, "band_gap_with_spin_orbit_eV": 0.68, "magnetic_order": "none"}, "notes_on_the_results": {"notes": ["The remaining notes are on the crystal's structure and ground state.", "The crystal's relaxation began in space group C2/m with 6 atoms in the primitive cell, and ended within 0.03 Å of the higher symmetry of space group R-3m."]}, "run_times": {"this_property": ["HSE06 single point with band energies, 2 runs (6 atoms): 9 s (30 k-points, bands at 4 k-points) and 22 s (128 k-points, bands at 6 k-points) on 16 vCPUs (AMD EPYC).", "HSE06+SOC single point with band energies (6 atoms, 30 k-points, bands at 4 k-points): 39 s on 16 vCPUs (AMD EPYC).", "Together these used 19 vCPU-minutes."]}}